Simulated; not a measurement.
{"formula": "AgF", "space_group": "Fm-3m", "property": "plasma frequency and Fermi velocity", "method": {"name": "r²SCAN", "program": "The DFT code and BoltzTraP2 26.3.1", "known_error": "In our tests on 28 metals, its plasma frequencies missed the measured ones by 13% in the median and were mostly too high, most of all in the magnets Fe and FeSn, at 1.7 and 2.6 times the measured."}, "notes": ["BoltzTraP2 interpolated the bands from 511 irreducible k-points. The sums over the Fermi surface are at 300 K, without spin–orbit coupling. The plasma frequency is Drude's, unscreened. All electrons are taken to have one mean free path λ, which isn't calculated. Correlations that make electrons heavier are left out.", "The remaining notes are on the crystal's structure and ground state.", "A real form can lie above another if it is made at high pressure or temperature. DFT can also misrank two forms, as r²SCAN puts rutile above anatase, and hcp Co above bcc.", "r²SCAN puts Cu's and Ag's filled d levels too high, so such a compound's gap is typically 1 to 2 eV too narrow, and can close."], "caution": "Some of these results are doubtful; see the notes after them.", "values": {"plasma_frequency_eV": 0.48, "rms_fermi_velocity_1e5_m_per_s": 1.79, "resistivity_times_mean_free_path_1e-16_ohm_m2": 494}, "structure": {"cell": {"a": 4.921}, "sites": [["Ag", "4a", 0, 0, 0], ["F", "4b", 0.5, 0.5, 0.5]], "relaxed_in": "r²SCAN", "starting_structure": "a measured one from the Crystallography Open Database"}, "measured": ["The measured band gap is 2.8 eV, at 4.8 K, taken here to be of the form with space group Fm-3m (quoted by Camargo-Martínez and Baquero, arXiv:1206.3780, 2012).", "A measured gap includes the effects of vibrations and of spin–orbit coupling, which usually narrow it, and an optical one is lower again by the exciton's binding. Where the gap is indirect, a value that isn't said to be direct or indirect may be the lowest direct gap."], "ground_state": {"method": "r²SCAN", "program": "dft", "energy_above_hull_meV_per_atom": 20, "magnetic_order": "none"}, "notes_on_the_results": {"notes": ["A gap has been measured in this crystal, though the bands that are used here have none. So it may really be no metal, and the results hold only for the calculated state.", "In this method it has few carriers, whose number rests on a slight overlap of the bands, so these figures are only rough.", "The remaining notes are on the crystal's structure and ground state.", "The crystal lies 20 meV per atom above another structure of this formula, one from our own calculations in space group P6_3/mmc."]}, "run_times": {"this_property": ["r²SCAN single point with band energies, 5 runs (2 atoms, 11×11×11 k-mesh): from 4 s (bands at 84 k-points) to 7 s (bands at 320 k-points) on 4 vCPUs (AMD EPYC), summing to 29 s.", "BoltzTraP2, band interpolation and Boltzmann transport, 3 runs (2 atoms, 3 bands): from 3 s (84 irreducible k-points) to 6 s (511 irreducible k-points) on 4 vCPUs (AMD EPYC), summing to 12 s.", "Together these used 2.7 vCPU-minutes."]}}